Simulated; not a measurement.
{"material": "Pd(001) on W-ended WC(0001) (tungsten carbide structure)", "family": "metal films on conducting carbides and nitrides", "design": {"metal": "Pd(001)", "substrate": "WC(0001):W"}, "interface": "Pd(001) on W-ended WC(0001) (tungsten carbide structure)", "metal_structure": "fcc", "model": "A clean film on a clean face, at 0 K. It is strained to a common cell with at least six of its atoms to a layer, and never to a smaller one or a multiple of that, even where the two lattices match, so it usually meets the face at many different sites. The work of adhesion is the work to part them, or twice the metal's surface energy if that is less. The contact angle follows from it by the Young–Dupré equation.", "method": "r²SCAN+rVV10 with PAW at 450 eV, in the DFT code. The learned potential PET-MAD searched for the face's reconstruction and the film's placing, and DFT relaxed the lowest that it found, with the ceramic's lower half held and the film's outer layers rigid. There is no dipole correction. Each material's crystal and surface energy, and an insulator's band edges, were calculated once beforehand, and aren't among this design's timed runs.", "check_against_measurements": {"summary": "The work of adhesion was compared with published wetting, mostly read at second hand (Samsonov 1980, Xiao 1996, Nicholas 1998, Frage 2002, and others). Nearly all is of liquid drops, whose works were divided by 0.78, the median ratio of the liquids' measured tensions to the calculated surface energies. Only six pairs on these crystals were scored, too few for a verdict. Changes between Ag, Cu, Co and Ni on TiN were 0.89 J/m² off, against 1.68 for predicting none. The one change of substrate was 2.7 J/m² off, against a single doubtful angle for Co on ZrN, so the least change is supported only for a change of metal. On TiN and TiC, Ag, Cu, Co and Sn came out 0.5 to 1.2 J/m² too high. Pairs that reacted in the laboratory or were disputed were left out, though some are allowed here, such as Co on TiC. The angle was not scored, and the height is unchecked. Those six are all on the rock salt structure. Two that were found later, Cu on Mo₂C and Ag on Ti₂SnC, were missed by 0.1 and 0.2 J/m². The second was calculated to wet fully, so its value is just twice silver's surface energy. The other structures are unchecked, as are films of Sb, Bi and compounds.", "properties": {"work of adhesion": {"bar": "missed, with an error in a change of 1.30 J/m² where at most 0.45 was allowed, on 4 independent changes where 8 were needed", "least_change_taken_as_resolved": "1.5 J/m²"}}}, "caution": "Some of these results are doubtful; see the notes after them.", "work_of_adhesion_J_per_m2": 4.2, "work_to_part_J_per_m2": 5.52, "work_to_part_before_sides_relax_J_per_m2": 6.04, "work_to_part_by_PET_MAD_J_per_m2": 4.85, "given_back_as_sides_relax_J_per_m2": {"film": 0.5, "ceramic": 0.02}, "contact_angle_degrees": 0, "metal_surface_energy_J_per_m2": 2.1, "ceramic_surface_energy_mean_of_both_faces_J_per_m2": 5.39, "first_layer_above_highest_ceramic_atom_angstrom": 2.09, "first_layer_to_nearest_ceramic_atom": {"Pd–W": {"least_angstrom": 2.65, "mean_angstrom": 2.67, "film_atoms": 12, "film_atoms_near_the_least": 12, "near_means_within_angstrom": 0.35}, "Pd–C": {"least_angstrom": 3.43, "mean_angstrom": 3.48, "film_atoms": 12, "film_atoms_near_the_least": 12, "near_means_within_angstrom": 0.35}}, "in_the_top_angstrom_of_a_cell_of_the_bare_face": "1 W", "area_angstrom2": 87.8, "film_principal_strains": [0.0172, -0.0501], "angle_as_laid_between_film_shortest_in_plane_bond_and_face_shortest_repeat_degrees": 13.9, "k_mesh": [3, 3, 1], "structure_relaxed_by_PET_MAD": {"cell_angstrom": [[-4.36, 7.552, 0.0], [-7.267, -7.552, 0.0], [0.0, 0.0, 26.215]], "elements": ["W", "W", "W", "W", "W", "W", "W", "W", "W", "W", "W", "W", "C", "C", "C", "C", "C", "C", "C", "C", "C", "C", "C", "C", "W", "W", "W", "W", "W", "W", "W", "W", "W", "W", "W", "W", "C", "C", "C", "C", "C", "C", "C", "C", "C", "C", "C", "C", "W", "W", "W", "W", "W", "W", "W", "W", "W", "W", "W", "W", "C", "C", "C", "C", "C", "C", "C", "C", "C", "C", "C", "C", "Pd", "Pd", "Pd", "Pd", "Pd", "Pd", "Pd", "Pd", "Pd", "Pd", "Pd", "Pd", "Pd", "Pd", "Pd", "Pd", "Pd", "Pd", "Pd", "Pd", "Pd", "Pd", "Pd", "Pd", "Pd", "Pd", "Pd", "Pd", "Pd", "Pd", "Pd", "Pd", "Pd", "Pd", "Pd", "Pd", "Pd", "Pd", "Pd", "Pd", "Pd", "Pd", "Pd", "Pd", "Pd", "Pd", "Pd", "Pd"], "positions_angstrom": [[-8.703, -0.01, 12.295], [-7.262, 2.538, 12.292], [-5.821, 5.058, 12.316], [-7.26, -2.552, 12.287], [-5.812, 0.007, 12.286], [-4.364, 2.546, 12.307], [-2.897, 5.04, 12.311], [-5.808, -5.069, 12.289], [-4.368, -2.522, 12.284], [-2.922, -0.001, 12.303], [-1.456, 2.492, 12.303], [0.004, -0.013, 12.318], [-8.714, -1.687, 10.899], [-7.266, 0.844, 10.894], [-5.814, 3.371, 10.903], [-7.269, -4.216, 10.894], [-5.819, -1.683, 10.889], [-4.362, 0.85, 10.9], [-2.904, 3.358, 10.906], [-10.171, 0.823, 10.898], [-4.365, -4.201, 10.891], [-2.912, -1.676, 10.899], [-1.457, 0.828, 10.904], [-4.36, 5.873, 10.909], [-8.719, -0.003, 9.474], [-7.266, 2.52, 9.473], [-5.814, 5.038, 9.478], [-7.267, -2.522, 9.472], [-5.814, 0.002, 9.472], [-4.361, 2.522, 9.478], [-2.907, 5.034, 9.479], [-5.814, -5.04, 9.472], [-4.362, -2.517, 9.471], [-2.909, 0.002, 9.477], [-1.455, 2.514, 9.477], [-0.001, -0.004, 9.478], [-8.72, -1.678, 8.089], [-7.267, 0.839, 8.089], [-5.813, 3.356, 8.089], [-7.267, -4.196, 8.089], [-5.813, -1.678, 8.089], [-4.36, 0.839, 8.089], [-2.907, 3.356, 8.089], [-10.173, 0.839, 8.089], [-4.36, -4.196, 8.089], [-2.907, -1.678, 8.089], [-1.453, 0.839, 8.089], [-4.36, 5.874, 8.089], [-8.723, 0.001, 6.59], [-7.27, 2.518, 6.59], [-5.817, 5.036, 6.59], [-7.27, -2.516, 6.59], [-5.817, 0.001, 6.59], [-4.363, 2.518, 6.59], [-2.91, 5.036, 6.59], [-5.817, -5.033, 6.59], [-4.363, -2.516, 6.59], [-2.91, 0.001, 6.59], [-1.456, 2.518, 6.59], [-0.003, 0.001, 6.59], [-8.727, -1.677, 5.5], [-7.273, 0.84, 5.5], [-5.82, 3.357, 5.5], [-7.273, -4.195, 5.5], [-5.82, -1.677, 5.5], [-4.367, 0.84, 5.5], [-2.913, 3.357, 5.5], [-10.18, 0.84, 5.5], [-4.367, -4.195, 5.5], [-2.913, -1.677, 5.5], [-1.46, 0.84, 5.5], [-4.367, 5.874, 5.5], [-11.611, 3.206, 14.423], [-10.104, 0.752, 14.476], [-12.985, 5.858, 14.436], [-13.131, 0.762, 14.48], [-11.599, -1.682, 14.52], [-14.505, 3.382, 14.444], [-14.637, -1.659, 14.472], [-13.109, -4.103, 14.482], [-16.041, 0.918, 14.408], [-10.201, 5.865, 14.355], [-16.015, -4.215, 14.401], [-18.843, 0.9, 14.391], [-11.932, 4.208, 16.75], [-9.824, 2.29, 16.693], [-7.887, 0.133, 16.745], [-13.638, 2.2, 16.724], [-11.596, 0.34, 16.711], [-9.769, -1.676, 16.745], [-15.33, 0.176, 16.755], [-13.295, -1.636, 16.736], [-11.477, -3.648, 16.715], [-17.232, -1.626, 16.85], [-15.095, -3.526, 16.736], [-13.191, -5.651, 16.681], [-11.733, 2.13, 18.77], [-9.674, 0.242, 18.77], [-11.975, 5.905, 18.77], [-13.55, 0.242, 18.77], [-11.491, -1.646, 18.77], [-13.792, 4.018, 18.77], [-15.366, -1.646, 18.77], [-13.308, -3.534, 18.77], [-15.609, 2.13, 18.77], [-9.916, 4.018, 18.77], [-15.124, -5.422, 18.77], [-17.425, 0.242, 18.77], [-11.854, 4.018, 20.715], [-9.795, 2.13, 20.715], [-7.736, 0.242, 20.715], [-13.671, 2.13, 20.715], [-11.612, 0.242, 20.715], [-9.553, -1.646, 20.715], [-15.488, 0.242, 20.715], [-13.429, -1.646, 20.715], [-11.37, -3.534, 20.715], [-17.304, -1.646, 20.715], [-15.245, -3.534, 20.715], [-13.186, -5.422, 20.715]]}, "structure_relaxed_by_DFT": {"cell_angstrom": [[-4.36, 7.552, 0.0], [-7.267, -7.552, 0.0], [0.0, 0.0, 26.215]], "elements": ["W", "W", "W", "W", "W", "W", "W", "W", "W", "W", "W", "W", "C", "C", "C", "C", "C", "C", "C", "C", "C", "C", "C", "C", "W", "W", "W", "W", "W", "W", "W", "W", "W", "W", "W", "W", "C", "C", "C", "C", "C", "C", "C", "C", "C", "C", "C", "C", "W", "W", "W", "W", "W", "W", "W", "W", "W", "W", "W", "W", "C", "C", "C", "C", "C", "C", "C", "C", "C", "C", "C", "C", "Pd", "Pd", "Pd", "Pd", "Pd", "Pd", "Pd", "Pd", "Pd", "Pd", "Pd", "Pd", "Pd", "Pd", "Pd", "Pd", "Pd", "Pd", "Pd", "Pd", "Pd", "Pd", "Pd", "Pd", "Pd", "Pd", "Pd", "Pd", "Pd", "Pd", "Pd", "Pd", "Pd", "Pd", "Pd", "Pd", "Pd", "Pd", "Pd", "Pd", "Pd", "Pd", "Pd", "Pd", "Pd", "Pd", "Pd", "Pd"], "positions_angstrom": [[-8.706, -0.006, 12.282], [-7.267, 2.534, 12.28], [-5.823, 5.054, 12.301], [-7.262, -2.54, 12.268], [-5.816, 0.01, 12.269], [-4.366, 2.542, 12.291], [-2.896, 5.038, 12.297], [-5.812, -5.058, 12.274], [-4.372, -2.52, 12.27], [-2.925, 0.003, 12.288], [-1.455, 2.5, 12.285], [0.001, -0.011, 12.3], [-8.716, -1.684, 10.907], [-7.266, 0.845, 10.902], [-5.815, 3.372, 10.914], [-7.269, -4.211, 10.9], [-5.818, -1.681, 10.897], [-4.364, 0.85, 10.907], [-2.906, 3.36, 10.915], [-10.172, 0.826, 10.908], [-4.364, -4.199, 10.9], [-2.912, -1.674, 10.909], [-1.457, 0.832, 10.912], [-4.359, 5.875, 10.92], [-8.719, -0.002, 9.466], [-7.267, 2.52, 9.465], [-5.814, 5.038, 9.471], [-7.268, -2.521, 9.462], [-5.814, 0.002, 9.463], [-4.361, 2.522, 9.469], [-2.907, 5.034, 9.471], [-5.814, -5.04, 9.464], [-4.362, -2.518, 9.463], [-2.909, 0.001, 9.468], [-1.455, 2.514, 9.467], [-0.001, -0.003, 9.471], [-8.72, -1.678, 8.089], [-7.267, 0.839, 8.089], [-5.813, 3.356, 8.089], [-7.267, -4.196, 8.089], [-5.813, -1.678, 8.089], [-4.36, 0.839, 8.089], [-2.907, 3.356, 8.089], [-10.173, 0.839, 8.089], [-4.36, -4.196, 8.089], [-2.907, -1.678, 8.089], [-1.453, 0.839, 8.089], [-4.36, 5.874, 8.089], [-8.723, 0.001, 6.59], [-7.27, 2.518, 6.59], [-5.817, 5.036, 6.59], [-7.27, -2.516, 6.59], [-5.817, 0.001, 6.59], [-4.363, 2.518, 6.59], [-2.91, 5.036, 6.59], [-5.817, -5.033, 6.59], [-4.363, -2.516, 6.59], [-2.91, 0.001, 6.59], [-1.456, 2.518, 6.59], [-0.003, 0.001, 6.59], [-8.727, -1.677, 5.5], [-7.273, 0.84, 5.5], [-5.82, 3.357, 5.5], [-7.273, -4.195, 5.5], [-5.82, -1.677, 5.5], [-4.367, 0.84, 5.5], [-2.913, 3.357, 5.5], [-10.18, 0.84, 5.5], [-4.367, -4.195, 5.5], [-2.913, -1.677, 5.5], [-1.46, 0.84, 5.5], [-4.367, 5.874, 5.5], [-11.619, 3.26, 14.37], [-10.121, 0.78, 14.408], [-13.0, 5.867, 14.382], [-13.133, 0.786, 14.418], [-11.6, -1.685, 14.458], [-14.516, 3.362, 14.395], [-14.629, -1.661, 14.414], [-13.099, -4.118, 14.424], [-16.044, 0.894, 14.368], [-10.197, 5.869, 14.326], [-16.007, -4.214, 14.361], [-18.848, 0.89, 14.359], [-11.907, 4.147, 16.752], [-9.819, 2.222, 16.688], [-7.84, 0.162, 16.75], [-13.648, 2.178, 16.707], [-11.611, 0.3, 16.687], [-9.71, -1.667, 16.744], [-15.373, 0.193, 16.748], [-13.332, -1.653, 16.724], [-11.443, -3.616, 16.7], [-17.256, -1.628, 16.826], [-15.159, -3.52, 16.732], [-13.199, -5.572, 16.686], [-11.736, 2.128, 18.734], [-9.678, 0.24, 18.734], [-11.979, 5.904, 18.734], [-13.553, 0.24, 18.734], [-11.494, -1.648, 18.734], [-13.795, 4.016, 18.734], [-15.37, -1.648, 18.734], [-13.311, -3.536, 18.734], [-15.612, 2.128, 18.734], [-9.92, 4.016, 18.734], [-15.128, -5.424, 18.734], [-17.429, 0.24, 18.734], [-11.858, 4.016, 20.68], [-9.799, 2.128, 20.68], [-7.74, 0.24, 20.68], [-13.674, 2.128, 20.68], [-11.615, 0.24, 20.68], [-9.556, -1.648, 20.68], [-15.491, 0.24, 20.68], [-13.432, -1.648, 20.68], [-11.373, -3.536, 20.68], [-17.308, -1.648, 20.68], [-15.249, -3.536, 20.68], [-13.19, -5.424, 20.68]]}, "work_of_adhesion_is_capped": "The calculated work to part is larger than the metal's own work of cohesion, so the work of adhesion is the latter. The work to part is the interface's, and a margin of under about 0.1 J/m² doesn't settle which would break first.", "notes_on_the_results": {"warnings": ["The first layer's atoms have moved sideways against one another by 1.0 Å in rms, so that layer has turned or rearranged under the rest of the film, and the results are for that structure. In PET-MAD this placing takes 4.85 J/m² to part, against a median of 4.85 for all 16."]}, "run_times": ["search of a film's placings with PET-MAD (120 atoms): 141 s on 16 vCPUs (AMD EPYC).", "r²SCAN+rVV10 relaxation of a slab, 6 runs (48 to 120 atoms): 60 to 829 s each on 16 vCPUs (AMD EPYC, Intel Xeon)."]}